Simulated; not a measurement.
{"formula": "Mn4AsP3", "space_group": "Pmm2", "property": "a calculation that gave no result", "of": {"calculation": "magnetocrystalline anisotropy", "settings": {"functional": "r2SCAN", "self-consistent": false}}, "method": {"name": "magnetocrystalline anisotropy, for the crystal as relaxed in r²SCAN", "program": "dft"}, "notes": ["The remaining notes are on the crystal's structure and ground state.", "r²SCAN can give a metal moments that are too large, or that the real one lacks, and can choose the wrong order.", "r²SCAN's large moments on Mn made several metals' volumes over 5% too large in our tests."], "structure": {"cell": {"a": 3.517, "b": 5.656, "c": 6.032}, "sites": [["Mn", "2g", 0, 0.2543, 0], ["Mn", "2h", 0.5, 0.2576, 0.4797], ["As", "1a", 0, 0, 0.6544], ["P", "1b", 0, 0.5, 0.3262], ["P", "1c", 0.5, 0, 0.1547], ["P", "1d", 0.5, 0.5, 0.8209]], "relaxed_in": "r²SCAN", "starting_structure": "a calculated one from the Materials Project"}, "ground_state": {"method": "r²SCAN", "program": "dft", "energy_above_hull_meV_per_atom": 28, "magnetic_order": "antiferromagnetic"}, "notes_on_the_results": {"notes": ["The anisotropy is not settled, since the spins' response to spin–orbit coupling comes out unstable. An unstable response may be the method's fault, or the calculated collinear order may be no minimum.", "The remaining notes are on the crystal's structure and ground state.", "The crystal's relaxation began in space group Pm with 8 atoms in the primitive cell, and ended within 0.03 Å of the higher symmetry of space group Pmm2.", "Another structure of this formula, one from the Materials Project in space group Pmm2 too but with its atoms arranged differently, lies 12 meV per atom below the crystal."]}, "run_times": {"this_calculation": ["r²SCAN single point with force-theorem magnetic anisotropy, stopped by an error, 3 runs (16 atoms, 180 k-points, spin-polarised): 2.2 to 4.2 min each on 16 vCPUs (AMD EPYC), summing to 9.1 min."]}}